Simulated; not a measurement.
{"formula": "LuCd3", "space_group": "Cmcm", "property": "electric field gradients and quadrupole couplings", "method": {"name": "r²SCAN", "program": "dft", "known_error": "In our tests on 74 crystals, 83 quadrupole couplings of various elements lay typically 10% from the measured ones, and within 25% four times in five, though small ones can be far off."}, "notes": ["The gradients are for atoms at rest. Vzz is the tensor's principal value of largest size. A coupling is the size of eQVzz/h, for the isotope's tabulated quadrupole moment Q (Stone, IAEA, INDC(NDS)-0833, 2021). A site's number counts its element's sites in the structure's order.", "Spin–orbit coupling is left out, which can move the gradients at and beside Lu. In our tests it moved some heavy elements' by next to nothing, and Bi's in Bi₂Se₃ by over half."], "caution": "The crystal's structure or ground state is in some doubt; see the notes after the results.", "structure": {"cell": {"a": 7.135, "b": 10.553, "c": 4.77}, "sites": [["Lu", "4c", 0, 0.1291, 0.25], ["Cd", "4c", 0, 0.6782, 0.25], ["Cd", "8g", 0.2139, 0.4029, 0.25]], "relaxed_in": "r²SCAN", "starting_structure": "a measured one from the Crystallography Open Database"}, "values": {"sites": {"Lu": {"Vzz_1e21_V_per_m2": -7.99, "asymmetry": 0.47, "Vzz_axis": "along b", "isotope": "175Lu", "quadrupole_coupling_size_MHz": 674, "highest_NQR_line_MHz": 141}, "Cd1": {"Vzz_1e21_V_per_m2": 7.46, "asymmetry": 0.64}, "Cd2": {"Vzz_1e21_V_per_m2": -8.65, "asymmetry": 0.7}}}, "ground_state": {"method": "r²SCAN", "program": "dft", "energy_above_hull_meV_per_atom": 0, "magnetic_order": "none"}, "notes_on_the_results": {"notes": ["At Cd1 and Cd2, a coarser mesh of k-points may change the gradient by up to a quarter, or by 0.04 × 10²¹ V/m² where it is small.", "The remaining notes are on the crystal's structure and ground state.", "Learned potentials relaxed some other structures of this formula and put them higher, and DFT didn't calculate them, so one may still be lower."]}, "run_times": {"this_property": ["r²SCAN single point with electric field gradients, 2 runs (8 atoms): 19 s (1,100 k-points) and 32 s (2,304 k-points) on 16 vCPUs (AMD EPYC)."]}}